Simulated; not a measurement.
{"formula": "Zn8TeSe7", "space_group": "F-43m", "property": "barrier to an ion's migration", "of": {"ion": "Zn", "charge": 2, "mechanism": "vacancy", "path": "the easiest"}, "method": {"name": "HSE06 in a supercell, on paths from nudged elastic bands in the learned potential PET-MAD", "program": "The DFT code, with UPET 0.3.1 and ASE 3.30 for the paths", "known_error": "In our tests on 21 barriers of charged defects in insulators, nearly all of them vacancies, HSE06 missed the measured one by 0.16 eV on average and was too low in 17, where r²SCAN missed by 0.13 eV."}, "notes": ["The barrier is the least energy, above the lowest form of one isolated vacancy, at which the hops that were found join into an endless path. The energy to make the vacancy, its binding to other defects, and zero-point motion are left out.", "The supercell has 64 atoms and repeats every 11.4 Å, with the crystal's lattice held. The vacancy is made by removing Zn²⁺, against a uniform background charge, so no polaron goes with it. The lattice is r²SCAN's, and HSE06's own could give another barrier. The potential has no notion of charge, so its own energies may be those of another charge.", "The potential's own values and the size corrections come from structures that the learned potential PET-MAD relaxed and DFT didn't. The potential was trained on r²SCAN, and has no notion of charge.", "Each energy has its own size correction, for the strain between the defect and its periodic copies, which the potential finds in a cell of 256 atoms. By a sum over point charges, the charge's interaction with its copies makes the barrier too high by about 0.5 eV divided by the static permittivity, which wasn't calculated.", "HSE06 samples the supercell's whole zone with one special k-point.", "An element's sites are numbered in the order in which the structure lists them.", "Fixed settings of the search for hops, unless a run says otherwise: BFGS relaxes the defect's forms to 0.015 eV/Å or for 150 steps, whichever comes first. A band starts with 5 to 9 images between its ends, and has springs of 1 eV/Å² and the improved tangent. FIRE moves it to 0.3 eV/Å or for 25 steps, and then, with its top image climbing and looser limits for the others, to 0.04 eV/Å or for 80 steps. A band that passes a resting place is split there. A top image that hasn't settled is then moved on its own, by BFGS. A hop is given up if its ends relax to other places, if over 0.12 eV/Å is left on its top image, or if an atom jumps over 2.2 Å between images. In a larger cell BFGS relaxes each form and saddle to 0.01 eV/Å or for 110 steps, with a saddle kept from moving along its band. Any band still running 120 minutes into the search is stopped, and so is any relaxation at 180 minutes.", "Fixed settings of DFT's correction of a hop: it takes up to 10 quasi-Newton steps, which start from the potential's force constants and move no atom over 0.2 Å. They end once the next is predicted to change the energy by under 0.02 eV, or 0.06 after the last that is allowed, and that change is added. A saddle whose first forces reach 0.15 eV/Å (rms) is also tested by a step off it, if any step is left. HSE06 takes its own such steps after the semilocal functional's, from that one's geometry and force constants wherever it has settled the cell.", "The values leave out spin–orbit coupling.", "The remaining notes are on the crystal's structure and ground state.", "The gap in r²SCAN is typically 20 to 30% too narrow, by our tests.", "With spin–orbit coupling a gap in r²SCAN is usually too narrow, so it needn't be nearer the real one than the gap without."], "caution": "Some of these results are doubtful; see the notes after them.", "values": {"barrier_eV": 1.2, "path_crosses_the_crystal": "in all three directions", "hops_calculated_in_DFT": [{"between": "Zn2 and Zn1", "length_Å": 4.05, "direction": "along ⟨110⟩", "saddle_above_the_lowest_form_eV": 1.2}, {"between": "Zn1 and Zn1", "length_Å": 3.89, "direction": "along ⟨110⟩", "saddle_above_the_lowest_form_eV": 1.46}, {"between": "Zn1 and Zn1", "length_Å": 4.21, "direction": "along ⟨110⟩", "saddle_above_the_lowest_form_eV": 1.57}], "energy_above_the_lowest_form_eV": {"Zn2": 0.0, "Zn1": 0.09}, "neighbours_of_the_moving_ion": {"at_the_limiting_saddle": "1 Se at 2.34 Å, 2 more Se at 2.73 to 2.82 Å and 1 Te at 2.83 Å", "nearest_other_atom_there": "Se at 2.86 Å", "nearest_Se_there_had_they_not_moved": "2.08 Å", "nearest_Se_when_it_is_on_its_lattice_site": "3 at 2.45 Å"}, "size_correction_in_the_barrier_eV": 0.0, "by_the_learned_potential_alone": {"barrier_eV": 1.26, "energies_along_the_limiting_hop_without_size_correction_eV": [0.1, 0.3, 0.73, 1.15, 1.36, 1.19, 0.74, 0.24, 0.0], "limiting_hop_bows_by_Å": 0.7}}, "structure": {"cell": {"a": 11.449}, "sites": [["Zn", "16e", 0.1299, 0.1299, 0.1299], ["Zn", "16e", 0.6247, 0.6247, 0.6247], ["Te", "4a", 0, 0, 0], ["Se", "4b", 0.5, 0.5, 0.5], ["Se", "24g", 0.5005, 0.25, 0.25]], "relaxed_in": "r²SCAN", "starting_structure": "an ordered model of a disordered alloy, made by putting other elements into a structure from the Materials Project or the Crystallography Open Database and relaxing it with the learned potential PET-OMat"}, "ground_state": {"method": "r²SCAN", "program": "dft", "energy_above_hull_meV_per_atom": 13, "magnetic_order": "none"}, "notes_on_the_results": {"notes": ["As the potential relaxes it, without DFT, the vacancy is lowest at Zn1. It is 0.01 eV higher at Zn2.", "For the vacancy, DFT's energy is that of a structure which the potential relaxed and DFT didn't, since DFT's forces on it were already small.", "For comparison, r²SCAN by the DFT code puts the limiting saddle 1.22 eV above the same form of the vacancy, with the same correction for the cell's size, where HSE06 has 1.20. The semilocal functional's forces were already small for the vacancy, which it left as the potential had relaxed it.", "On the vacancy as the potential had relaxed it, HSE06 found forces of 0.05 eV/Å (rms), so small that the gain from relaxing was only estimated. On the saddle as r²SCAN had relaxed it, HSE06 found forces of 0.03 eV/Å (rms), so small that the gain from relaxing was only estimated.", "In the supercell the potential has 1.36 eV for the saddle that limits its own easiest path, and on the same structures, with no atom moved, a second potential, PET-OMat, has 1.20 eV.", "The search follows a limited number of forms and hops, and can miss a lower path. Of 7 candidate hops, 5 were followed to a saddle."]}, "run_times": {"this_property": ["HSE06 single point, 6 runs: from 16 s (16 atoms, 16 k-points) to 1.7 min (63 atoms, 1 k-point, charged cell) on 16 vCPUs (AMD EPYC), summing to 7.2 min.", "The learned potential PET-MAD, relaxations and nudged elastic bands for a vacancy's hops (63 atoms, at least 5 paths, minima and saddles relaxed again with 255 atoms): 2.6 min on 16 vCPUs (AMD EPYC).", "The learned potential PET-MAD, finite-difference Hessian to precondition DFT's steps, 5 runs (63 atoms): 49 to 71 s each on 4 vCPUs (AMD EPYC), summing to 5.0 min.", "r²SCAN single point, 9 runs (63 atoms, 1 k-point, charged cell): 27 to 36 s each on 4 vCPUs (AMD EPYC), summing to 4.7 min.", "Together these used 3.3 vCPU-hours."]}}